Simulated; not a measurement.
{"material": "amorphous SiO₂/largely crystalline HfO₂ with an oxide layer of 75% Ba and 25% Ga", "family": "dipole layers between amorphous silica and largely crystalline hafnia", "design": {"dopant": "Ba", "codopant": "Ga", "share": 25}, "added_cations_1e14_per_cm2": {"Ba": 5.44, "Ga": 1.81}, "method": "Learned potentials made this structure. NEP89 quenched the two films, and PET-MAD relaxed them, and then, with every mass set to 25 u, melted the middle of the stack at 5000 K, held it at 3200 K for 4.5 ps, cooled it to 1400 K in 9 ps and then to 100 K, and relaxed it. r²SCAN at 500 eV (PAW, Γ point, dipole correction) then relaxed it for up to 12 steps, towards 0.12 eV/Å. Atoms tagged 0 stayed where the potentials put them, and those tagged 2 moved as one body. The undoped stacks' and crystalline oxides' values were calculated beforehand in the DFT code, with the same PAW files. A threshold shift is the vacuum step of a blank, which is the same stack with a layer of HfO₂, less this stack's.", "check_against_measurements": "This method missed its check: for six elements, differences between mean shifts were 0.32 V off, where 0.25 was allowed and predicting no change gives 0.44. That supports a large change's direction, and not its size. The other quantities are unchecked. No measured shift was compared for Ba. No measured shift was compared for Ga.", "limits": "There is no silicon channel, gate metal or fixed charge, and the layer was put at the interface by hand. The potentials have no explicit long-range electrostatics. PET-MAD's energies favour large dipoles more than r²SCAN's do, so it probably exaggerates differences between layers. The slab's free faces can set its gap. The melt's height is fixed by an assumed volume for each oxide, which the added thickness mostly repeats.", "note": "This is one small glass. Its step scatters from glass to glass by 0.6 to 1.2 V, depending on the layer, so only the mean of many is a prediction. A state's shares are as the DFT code divides it among the atoms, and another division would give other shares.", "zero_of_the_shifts": "The blank only adds HfO₂ to HfO₂, which should shift nothing, yet its vacuum step lies 0.26 ± 0.05 V from that of the stack with no layer, for an unknown cause. So the zero of these shifts is unsure by about that much, and those from the blank were mostly more negative than the measured ones.", "threshold_shift_of_all_cells_V": {"mean": -0.986, "standard_error": 0.088, "cells": 128, "mean_from_the_stack_with_no_layer": -0.721}, "r2SCAN": {"vacuum_step_hafnia_less_silica_eV": -0.986, "slab_gap_eV": 3.922, "highest_filled_state_shares": {"O": 0.92, "Si": 0.0, "Hf": 0.01, "Ba": 0.05, "Ga": 0.02}, "lowest_empty_state_shares": {"O": 0.4, "Si": 0.0, "Hf": 0.6, "Ba": 0.0, "Ga": 0.0}, "threshold_shift_V": -0.442, "largest_force_left_eV_per_angstrom": 0.115, "dopants": {"Ba": {"effective_coordination_number": 5.92, "oxygen_bond_angstrom": 2.752, "share_of_its_oxygens_on_Si": 0.58, "share_of_its_oxygens_on_Hf": 0.42}, "Ga": {"effective_coordination_number": 3.92, "oxygen_bond_angstrom": 1.873, "share_of_its_oxygens_on_Si": 0.14, "share_of_its_oxygens_on_Hf": 0.57}}, "Si_O_Si_bridges": 43, "oxygens_on_one_Si": 10, "O_O_bonds": 0}, "structure_from_the_learned_potentials": {"cell_angstrom": [10.5, 10.5, 29.0], "elements": "O Si Si Si O O O Si O O O Si Si O Si O Si Si Si O Si O O Si O O O Si Si O O O O O Si O O Si O O Si O O O O Si O O Si O O O O Si O Si O O O Si Si O O Si O O O O O O O O O O O O O O O Hf O O O Hf O O O Hf O O Hf O Hf O O O O Hf O O O Hf O O Hf O O Hf Hf Hf O O O Hf O Hf O O O O O Hf Hf Hf Hf O O O Hf Hf O O Hf O O O Hf Hf Hf O Hf O O O O O O Ba O Ga Ba Ba O O O O Ba Ba Ga O Ba", "tags": "00111100000110111001000110100110001110100111110011010100111110001101111012212111111212121221211121122221122121122121221212122111122212221121222111111111111111111", "positions_angstrom": [[3.377, 3.662, 5.715], [4.443, 4.417, 6.699], [7.041, 6.464, 8.91], [6.996, 2.804, 11.318], [7.773, 6.905, 12.334], [2.002, 8.432, 11.869], [4.053, 10.207, 8.164], [3.452, 9.07, 7.161], [10.32, 10.194, 5.529], [0.429, 7.787, 6.812], [9.6, 4.135, 7.027], [3.114, 9.559, 12.269], [4.609, 0.162, 9.612], [0.727, 4.237, 5.072], [9.54, 3.306, 16.895], [4.078, 1.703, 9.709], [0.795, 7.671, 11.161], [1.226, 7.245, 8.161], [0.24, 4.218, 8.145], [7.565, 5.125, 14.187], [5.361, 7.169, 6.644], [0.87, 9.965, 7.984], [9.397, 2.346, 5.038], [8.357, 7.932, 11.232], [0.682, 1.374, 9.853], [4.699, 8.564, 6.257], [7.994, 1.525, 11.049], [9.644, 3.925, 5.44], [10.428, 0.563, 8.659], [4.005, 9.888, 10.903], [9.008, 10.433, 9.245], [4.219, 6.012, 6.576], [7.773, 5.666, 7.671], [6.551, 6.678, 5.652], [2.149, 5.136, 11.647], [6.355, 2.976, 9.76], [10.168, 3.707, 9.567], [0.819, 9.331, 6.484], [7.659, 9.384, 11.275], [2.749, 7.837, 7.999], [1.814, 3.294, 5.918], [8.177, 7.241, 9.761], [2.467, 4.831, 13.191], [4.116, 8.994, 13.437], [6.073, 2.475, 12.582], [4.838, 5.504, 11.063], [6.019, 4.172, 6.307], [0.948, 5.666, 8.257], [7.723, 0.148, 10.231], [6.24, 0.119, 9.549], [9.992, 1.498, 7.406], [0.817, 6.092, 11.583], [1.41, 1.772, 5.508], [4.756, 3.147, 9.495], [2.364, 9.515, 6.033], [7.235, 5.285, 6.162], [5.517, 5.654, 12.537], [1.864, 3.738, 10.84], [0.726, 7.835, 9.574], [0.47, 2.797, 10.711], [7.165, 5.417, 12.689], [4.112, 3.984, 8.224], [5.928, 7.349, 8.171], [10.37, 1.303, 5.824], [6.013, 5.787, 10.0], [10.48, 2.569, 12.196], [1.483, 3.366, 7.516], [9.88, 8.246, 11.694], [3.345, 6.137, 11.014], [7.704, 4.271, 11.645], [4.4, 3.954, 10.869], [8.346, 4.826, 5.045], [0.432, 8.801, 17.938], [3.404, 5.307, 22.144], [10.403, 0.056, 22.141], [8.683, 1.288, 20.273], [6.903, 7.834, 21.954], [6.531, 4.146, 18.842], [8.544, 10.146, 16.175], [3.442, 7.995, 19.782], [5.16, 6.667, 20.282], [1.624, 1.333, 20.31], [3.411, 6.635, 18.306], [10.404, 3.833, 23.53], [3.194, 9.228, 18.157], [8.652, 2.54, 23.902], [8.684, 4.726, 16.829], [1.653, 1.17, 22.424], [3.625, 4.122, 18.541], [5.152, 7.792, 23.91], [3.404, 3.832, 23.527], [1.607, 9.13, 20.221], [5.155, 1.169, 22.424], [10.272, 6.228, 18.593], [1.69, 6.635, 20.198], [0.304, 3.638, 17.883], [3.402, 2.581, 21.941], [8.654, 0.215, 17.965], [5.159, 1.853, 20.303], [1.657, 4.98, 23.961], [3.403, 0.054, 22.138], [8.653, 6.425, 22.441], [1.653, 2.539, 23.895], [5.131, 8.906, 16.298], [1.711, 5.344, 18.485], [8.654, 10.236, 23.958], [10.404, 5.309, 22.149], [6.857, 8.035, 19.879], [10.402, 9.089, 23.537], [1.675, 10.408, 18.715], [3.296, 1.212, 18.369], [5.153, 2.538, 23.896], [10.396, 2.585, 21.943], [8.417, 5.35, 18.779], [5.154, 4.978, 23.96], [10.404, 7.885, 19.751], [10.394, 7.836, 21.955], [8.651, 7.793, 23.916], [5.312, 5.272, 16.34], [6.902, 2.582, 21.942], [8.539, 9.068, 19.274], [8.653, 1.172, 22.427], [7.044, 2.39, 19.712], [5.156, 6.421, 22.438], [6.905, 3.832, 23.529], [6.62, 0.802, 18.283], [5.278, 9.176, 19.504], [8.804, 3.842, 19.994], [4.84, 10.399, 17.666], [3.404, 9.088, 23.533], [6.905, 5.308, 22.146], [1.655, 10.235, 23.955], [10.423, 2.591, 19.752], [5.152, 10.234, 23.956], [1.651, 7.793, 23.908], [8.655, 4.98, 23.962], [5.118, 5.507, 18.241], [3.283, 2.612, 19.812], [6.904, 9.087, 23.536], [1.551, 3.843, 19.988], [1.654, 6.422, 22.438], [6.904, 0.054, 22.141], [3.401, 7.832, 21.953], [8.579, 6.732, 20.364], [8.463, 2.356, 17.721], [9.985, 7.542, 15.163], [6.932, 6.765, 18.273], [7.559, 7.675, 15.676], [9.831, 2.752, 15.433], [3.789, 9.699, 15.155], [3.603, 2.42, 13.002], [6.619, 3.129, 15.582], [2.328, 0.323, 12.862], [4.344, 0.846, 15.813], [1.549, 6.075, 16.531], [2.105, 8.979, 15.462], [3.628, 6.551, 14.907], [10.317, 5.121, 14.227], [0.846, 7.864, 16.302], [0.026, 0.999, 18.306], [10.364, 0.494, 13.993]]}, "structure_after_r2SCAN": {"cell_angstrom": [10.5, 10.5, 29.0], "elements": "O Si Si Si O O O Si O O O Si Si O Si O Si Si Si O Si O O Si O O O Si Si O O O O O Si O O Si O O Si O O O O Si O O Si O O O O Si O Si O O O Si Si O O Si O O O O O O O O O O O O O O O Hf O O O Hf O O O Hf O O Hf O Hf O O O O Hf O O O Hf O O Hf O O Hf Hf Hf O O O Hf O Hf O O O O O Hf Hf Hf Hf O O O Hf Hf O O Hf O O O Hf Hf Hf O Hf O O O O O O Ba O Ga Ba Ba O O O O Ba Ba Ga O Ba", "tags": "00111100000110111001000110100110001110100111110011010100111110001101111012212111111212121221211121122221122121122121221212122111122212221121222111111111111111111", "positions_angstrom": [[3.377, 3.662, 5.715], [4.443, 4.417, 6.699], [7.052, 6.471, 8.892], [7.061, 2.819, 11.2], [7.743, 6.925, 12.266], [1.992, 8.458, 11.796], [4.053, 10.207, 8.164], [3.452, 9.07, 7.161], [10.32, 10.194, 5.529], [0.429, 7.787, 6.812], [9.6, 4.135, 7.027], [3.213, 9.496, 12.123], [4.667, 0.155, 9.566], [0.727, 4.237, 5.072], [9.75, 3.066, 16.511], [4.118, 1.679, 9.715], [0.798, 7.659, 11.119], [1.226, 7.245, 8.161], [0.24, 4.218, 8.145], [7.693, 5.048, 14.029], [5.361, 7.169, 6.644], [0.87, 9.965, 7.984], [9.397, 2.346, 5.038], [8.36, 7.955, 11.19], [0.696, 1.362, 9.838], [4.699, 8.564, 6.257], [8.068, 1.554, 10.931], [9.644, 3.925, 5.44], [10.428, 0.563, 8.659], [4.093, 9.765, 10.771], [9.034, 10.382, 9.215], [4.219, 6.012, 6.576], [7.773, 5.666, 7.671], [6.551, 6.678, 5.652], [2.212, 5.112, 11.509], [6.37, 2.978, 9.672], [10.149, 3.686, 9.545], [0.819, 9.331, 6.484], [7.685, 9.42, 11.266], [2.749, 7.837, 7.999], [1.814, 3.294, 5.918], [8.18, 7.288, 9.715], [2.544, 4.781, 13.038], [4.221, 8.83, 13.212], [6.184, 2.479, 12.494], [4.874, 5.481, 11.016], [6.019, 4.172, 6.307], [0.948, 5.666, 8.257], [7.757, 0.152, 10.183], [6.293, 0.126, 9.48], [9.992, 1.498, 7.406], [0.874, 6.074, 11.486], [1.41, 1.772, 5.508], [4.762, 3.132, 9.482], [2.364, 9.515, 6.033], [7.235, 5.285, 6.162], [5.562, 5.613, 12.485], [1.905, 3.753, 10.66], [0.691, 7.854, 9.541], [0.523, 2.806, 10.653], [7.218, 5.389, 12.574], [4.112, 3.984, 8.224], [5.928, 7.349, 8.171], [10.37, 1.303, 5.824], [6.053, 5.76, 9.967], [10.579, 2.612, 12.15], [1.483, 3.366, 7.516], [9.885, 8.228, 11.664], [3.399, 6.137, 10.904], [7.761, 4.294, 11.484], [4.434, 3.929, 10.863], [8.346, 4.826, 5.045], [0.554, 8.599, 17.54], [3.569, 5.076, 21.698], [10.568, -0.174, 21.694], [8.856, 1.064, 19.835], [7.068, 7.604, 21.507], [6.702, 3.915, 18.387], [8.711, 10.004, 15.771], [3.606, 7.766, 19.347], [5.326, 6.442, 19.837], [1.785, 1.109, 19.868], [3.593, 6.435, 17.834], [10.569, 3.602, 23.083], [3.384, 9.029, 17.783], [8.817, 2.309, 23.455], [8.921, 4.492, 16.435], [1.818, 0.939, 21.977], [3.771, 3.92, 18.147], [5.318, 7.561, 23.463], [3.569, 3.601, 23.08], [1.757, 8.902, 19.793], [5.32, 0.938, 21.977], [10.436, 5.995, 18.191], [1.876, 6.412, 19.747], [0.545, 3.404, 17.447], [3.567, 2.35, 21.494], [8.835, 0.008, 17.582], [5.315, 1.624, 19.84], [1.822, 4.749, 23.514], [3.568, -0.177, 21.691], [8.818, 6.194, 21.994], [1.818, 2.308, 23.448], [5.282, 8.806, 15.955], [1.879, 5.132, 18.057], [8.819, 10.005, 23.511], [10.569, 5.078, 21.702], [7.016, 7.798, 19.439], [10.568, 8.858, 23.09], [1.831, 10.179, 18.285], [3.42, 1.023, 17.92], [5.318, 2.308, 23.449], [10.561, 2.354, 21.496], [8.568, 5.127, 18.345], [5.319, 4.748, 23.513], [10.556, 7.656, 19.324], [10.56, 7.605, 21.508], [8.816, 7.562, 23.469], [5.385, 4.963, 15.923], [7.067, 2.352, 21.495], [8.685, 8.836, 18.836], [8.818, 0.942, 21.98], [7.216, 2.184, 19.291], [5.321, 6.19, 21.991], [7.07, 3.601, 23.082], [6.818, 0.614, 17.867], [5.465, 8.977, 19.098], [8.971, 3.636, 19.576], [5.013, 10.251, 17.336], [3.569, 8.857, 23.086], [7.07, 5.077, 21.699], [1.82, 10.004, 23.508], [10.59, 2.384, 19.325], [5.317, 10.004, 23.509], [1.816, 7.562, 23.461], [8.82, 4.75, 23.515], [5.276, 5.268, 17.806], [3.428, 2.396, 19.381], [7.069, 8.856, 23.089], [1.706, 3.633, 19.585], [1.819, 6.191, 21.991], [7.069, -0.176, 21.694], [3.566, 7.602, 21.506], [8.726, 6.506, 19.921], [8.673, 2.155, 17.368], [10.135, 7.452, 14.737], [7.082, 6.536, 17.816], [7.704, 7.61, 15.257], [10.01, 2.486, 15.063], [3.907, 9.63, 14.867], [3.717, 2.425, 13.152], [6.824, 2.871, 15.241], [2.548, 0.313, 12.742], [4.541, 0.764, 15.458], [1.66, 5.936, 16.132], [2.184, 9.003, 15.21], [3.788, 6.487, 14.678], [10.42, 4.928, 13.98], [0.971, 7.724, 15.898], [0.2, 0.788, 17.871], [10.53, 0.236, 13.759]]}, "run_times": ["melt and quench of 2 cells with the learned potential PET-MAD, 64 runs (161 atoms): 2,061 to 5,702 s each on 4 vCPUs (AMD EPYC, Intel Xeon).", "r²SCAN relaxation, 128 runs (161 atoms): 118 to 1,322 s each on 16 vCPUs (AMD EPYC, Intel Xeon).", "HSE06 single point, 4 runs (161 atoms): 533 to 965 s each on 16 vCPUs (AMD EPYC, Intel Xeon)."]}